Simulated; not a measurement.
{"formula": "Fr2PtPo2", "space_group": "Immm", "property": "orbital make-up of the electronic states", "method": {"name": "r²SCAN+rVV10, with Löwdin's projections of the states", "program": "our DFT code", "known_error": "In our tests on 61 crystals, our DFT code and VASP agreed within 0.05 eV on a centre and 1 point on a share nine times in ten, but another choice of orbitals often changes a share by 10 to 60% of itself, and typically moves a centre by 0.1 eV, or by 0.3 for an early metal's d and 0.7 for a metal's p."}, "notes": ["Our DFT code projects the states on free atoms' orbitals, made orthogonal by Löwdin's method, and our own script averages over energy, so counts and shares are approximate.", "A shell's centre is the mean energy of the middle 80% of its filled states, over all its element's atoms, and its marks are the means around their 10% and 90% points. Its count includes its share of the bonds, so a formally empty shell has one too.", "Energies are from the valence-band top, and states are counted down to −12 eV, or −17 for Po 6p. A shell may have gaps between its marks, so its centre is a mean and needn't be a level. Weight in a distant band can pull a mark far out, and the centre too.", "The shares of the highest filled and the lowest empty state are means over any states that are degenerate with them. Those within 0.3 eV can differ, since a flatter band nearby can outweigh that state.", "The rest of the states lies in shells that aren't named, such as most elements' outer s, or in no orbital, as between the atoms. Most metals' empty p shells aren't projected on, so their neighbours' counts and shares take in part of that weight.", "These states are calculated without spin–orbit coupling, which would split Po 6p and Pt 5d.", "The remaining notes are on the crystal's structure and ground state.", "Nearly all the compounds of Fr and Po from which the hull is built are copies of like elements' compounds, so a missing competing phase is likelier than usual.", "Without spin–orbit coupling, the gap in r²SCAN+rVV10 of a compound of Pb, Bi or Po can be far wider than the real one, as it is in PbTe and Bi₂Te₃.", "With spin–orbit coupling a gap in r²SCAN+rVV10 is usually too narrow, so it needn't be nearer the real one than the gap without."], "structure": {"cell": {"a": 4.145, "b": 8.559, "c": 11.65}, "sites": [["Fr", "4i", 0, 0, 0.2956], ["Pt", "2b", 0, 0.5, 0.5], ["Po", "4g", 0, 0.2109, 0]], "relaxed_in": "r²SCAN+rVV10", "starting_structure": "a guess, made by putting other elements into another crystal's structure, with its cell estimated from like compounds, by learned potentials and a fit to DFT's volumes"}, "values": {"filled_shells": {"Pt 5d": {"electrons_per_atom": 9.1, "centre_eV": -2.4, "lower_mark_eV": -4.0, "upper_mark_eV": -1.0}, "Po 6p": {"electrons_per_atom": 4.6, "centre_eV": -2.2, "lower_mark_eV": -4.6, "upper_mark_eV": -0.6}}, "shares_within_0.3_eV_of_the_valence_band_top_percent": {"Po 6p": 60, "Pt 5d": 33, "the rest": 7}, "shares_within_0.3_eV_of_the_conduction_band_bottom_percent": {"Po 6p": 46, "Pt 5d": 29, "the rest": 25}, "shares_of_the_highest_filled_state_percent": {"Po 6p": 64, "Pt 5d": 32, "the rest": 4}, "shares_of_the_lowest_empty_state_percent": {"Po 6p": 40, "Pt 5d": 31, "the rest": 30}}, "ground_state": {"method": "r²SCAN+rVV10", "program": "our DFT code", "energy_above_hull_meV_per_atom": 0, "magnetic_order": "none"}, "run_times": {"this_property": ["Our DFT code, r²SCAN+rVV10 single point with density of states (5 atoms, 8×8×8 k-mesh, 15×15×15 k-mesh for the density of states): 81 s on 16 vCPUs (Intel Xeon)."]}}